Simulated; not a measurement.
{"formula": "Sr2ZnAl", "space_group": "P2_1/m", "property": "relaxed structure and formation energy", "method": {"name": "r²SCAN", "program": "dft", "known_error": "On alloys and other crystals with few anions or none in our tests, it missed measured formation enthalpies by 0.05 eV per atom and volumes by 1.5% on average. Its competing phases and elements may have used any of our builds. Put on one zero, their energies agreed within 0.13 meV per atom in nine of ten, but about one magnetic run in fifty ended in another state."}, "notes": ["The hull is built from a list of measured and predicted phases of these elements, in the same method. Most of those were relaxed by a learned potential and then loosely by DFT, which in a few left the potential's cell as it was.", "The states at the Fermi level are averaged over about 0.1 eV.", "A label such as Sr1 counts that element's sites, in the structure's order.", "The formation energy is relative to fcc Sr (ferromagnetic in r²SCAN, unlike the real metal; the moments lower that metal by about 8 meV per Sr atom), hcp Zn and fcc Al."], "caution": "Some of these results are doubtful; see the notes after them.", "values": {"formation_energy_eV_per_atom": -0.205, "energy_above_hull_meV_per_atom": 25, "cohesive_energy_eV_per_atom": 2.37, "band_gap_eV": 0.0, "states_at_fermi_level_per_eV_per_atom": 0.54, "unenhanced_sommerfeld_coefficient_mJ_per_K2_per_mol_of_atoms": 1.27, "density_g_per_cm3": 3.43, "volume_Å3_per_atom": 32.41, "magnetic_order": "ferromagnetic", "kind_of_order_is_decided_in_this_method": true, "net_moment_μB_per_formula_unit": 0.41, "dimensions_of_bonding": 3, "is_polar": false, "nearest_neighbours_Å": {"Zn–Al": 2.55, "Sr–Zn": 3.27}, "neighbours": {"Sr1": "3 Zn (1 at 3.27 and 2 at 3.64 Å), 4 Al (1 at 3.34, 1 at 3.44 and 2 at 3.56 Å) and 6 Sr (2 at 3.95, 2 at 4.09 and 2 at 4.14 Å)", "Sr2": "4 Zn (1 at 3.27, 1 at 3.38 and 2 at 3.61 Å), 3 Al (1 at 3.34 and 2 at 3.56 Å) and 6 Sr (2 at 4.01, 2 at 4.14 and 2 at 4.18 Å)", "Zn": "2 Al at 2.55 Å (131° apart) and 7 Sr at 3.27 to 3.64 Å", "Al": "2 Zn at 2.55 Å (131° apart) and 7 Sr (2 at 3.34, 1 at 3.44 and 4 at 3.56 Å)"}, "lowest_mixture_of_other_formulas": [{"formula": "Sr8Al7", "space_group": "P2_13", "share_of_atoms": 0.469, "formation_energy_eV_per_atom": -0.244, "structure_is_from": "the Materials Project"}, {"formula": "SrZn", "space_group": "Pnma", "share_of_atoms": 0.375, "formation_energy_eV_per_atom": -0.201, "structure_is_from": "the Materials Project"}, {"formula": "Sr2Zn2Al", "space_group": "Immm", "share_of_atoms": 0.156, "formation_energy_eV_per_atom": -0.257, "structure_is_from": "Alexandria"}], "energy_above_that_mixture_meV_per_atom": 25}, "structure": {"cell": {"a": 6.098, "b": 4.638, "c": 9.37, "beta": 101.92}, "sites": [["Sr", "2e", 0.2211, 0.25, 0.4334], ["Sr", "2e", 0.7157, 0.25, 0.9213], ["Zn", "2e", 0.1797, 0.25, 0.7762], ["Al", "2e", 0.6793, 0.25, 0.272]], "relaxed_in": "r²SCAN", "before_relaxation": {"source": "a calculated one from the Alexandria database", "space_group": "P2_1/m", "cell": {"a": 6.382, "b": 4.694, "c": 9.207, "beta": 109.06}, "sites": [["Sr", "2e", 0.215, 0.25, 0.4247], ["Sr", "2e", 0.7176, 0.25, 0.9314], ["Zn", "2e", 0.1762, 0.25, 0.7744], ["Al", "2e", 0.6593, 0.25, 0.2809]]}}, "notes_on_the_results": {"notes": ["DFT reaches this structure both by itself and after a learned potential has taken the relaxation's first steps. No distortion of lower symmetry was looked for, except any that an order of spins or orbitals brings, so the crystal may be unstable against one.", "Another structure of this formula, one from Alexandria in space group R3m, lies 14 meV per atom below the crystal. That structure has a formation energy of −0.218 eV per atom and 35.7 Å³ per atom, and is listed with 4 atoms in its primitive cell. On its own mesh of k-points, that structure's gap is zero in r²SCAN.", "DFT often gives a metal weak moments that the real one lacks, so this one's may not be real."]}, "run_times": {"relaxation_and_ground_state": ["The learned potential PET-MAD, first guess at the structure, which DFT may not use (8 atoms): 13 s on 4 vCPUs (AMD EPYC).", "r²SCAN single point, 8 runs (8 atoms): from 9 s (120 k-points, light settings) to 64 s (120 k-points, spin-polarised, light settings) on 4 vCPUs (Intel Xeon), summing to 4.1 min.", "r²SCAN single point, 6 runs: from 9 s (8 atoms, 144 k-points, spin-polarised, light settings) to 21 s (8 atoms, 336 k-points) on 16 vCPUs (Intel Xeon), summing to 90 s.", "r²SCAN relaxation, 3 runs (8 atoms): from 14 s (144 k-points, 5 steps) to 25 s (144 k-points, spin-polarised, 5 steps) on 16 vCPUs (Intel Xeon), summing to 57 s.", "r²SCAN relaxation (8 atoms, 60 k-points, 3 steps): 11 s on 4 vCPUs (Intel Xeon).", "r²SCAN single point with band energies (8 atoms, 336 k-points, bands at 256 k-points, spin-polarised): 38 s on 16 vCPUs (Intel Xeon).", "Together these used 67 vCPU-minutes."]}}